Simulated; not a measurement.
{"title": "On amorphous HfO₂ with 6.7 F per nm², one Hf atom takes 1 hfac in exchange for the surface's halide", "sort": "ligand exchange", "process": "A model of a step in thermal atomic layer etching. Materials and reagents are varied systematically, so this pair needn't be a known or workable etch.", "surface": "amorphous HfO₂ with 6.7 F per nm². The reacting atom is one of the top Hf atoms, chosen for its bonds to F. As prepared it has 5 F and 1 O as neighbours, of which 1 F is terminal. But the starting surface here is a rebuilt form that a search found, 0.21 eV below the prepared one in r²SCAN+rVV10, in which the Hf atom has 5 F and 1 O as neighbours. An O and an F beside that atom have traded sites.", "notation": "Each energy is that of its equation's right side less the left, so it's negative where energy is released. What isn't in square brackets is a gas. hfac is hexafluoroacetylacetonate.", "series": [{"series": "On fluorides and fluorinated surfaces, a metal atom takes 1 hfac in exchange for the surface's halide", "what_changes": "the surface", "here": "amorphous HfO₂ with 6.7 F per nm²"}, {"series": "On surfaces of HfO₂ that end in a halide, a metal atom takes 1 hfac in exchange for the surface's halide", "what_changes": "the face or the site", "here": "amorphous HfO₂ with 6.7 F per nm²"}, {"series": "On amorphous HfO₂ with 6.7 F per nm², one Hf atom takes 1 of an anionic ligand in exchange for the surface's halide", "what_changes": "the ligand", "here": "hfac"}, {"series": "On amorphous HfO₂ with 6.7 F per nm², one Hf atom takes one hfac after another", "what_changes": "their number", "here": 1}], "method": {"slab": "The slab was cut from a glass that the learned potential PET-MAD-S 1.6 quenched from the melt, and that r²SCAN+rVV10 relaxed to zero stress. Its lower part is held, and carries three split water molecules. That potential placed the water, and annealed the slab, and r²SCAN+rVV10 then chose among several forms. The top's F atoms took the places of the hydroxyls from four split water molecules. For this record DFT relaxed all but the 49 held atoms of the slab's 97 (Hf₂₈H₆O₅₅F₈), in a periodic cell of 11.05 by 10.82 Å at 92° (1.19 nm²) that is 32.5 Å high.", "dft": "Plane-wave PAW DFT in our DFT code, with a cutoff of 570 eV (around which the plane waves fade out), the Γ point alone, Gaussian smearing of 0.02 eV and a dipole correction. Each gas is one molecule in a box, at the same cutoff. Structures were converged on r²SCAN+rVV10's own forces, to 0.03 eV/Å unless a doubt says otherwise, by our optimiser, in which a learned potential only chooses the next point. Each energy is then a single point with a search for lower electronic states, magnetic ones included. The values in HSE06-D3(BJ), rev-vdW-DF2, RPBE and ωB97M-V are such single points on r²SCAN+rVV10's structures, and not those methods' own minima or saddles. RPBE has no dispersion term, so can put a state that dispersion binds, as it does a large adsorbed molecule, far too high.", "search": "Each changed surface was searched with the potential PET-MAD-S 1.6, learned from r²SCAN without spin, with D3(BJ) added, in 144 to 528 relaxations from random starts, short hot dynamics, ligands placed anew and hops of anions. Only forms in which every ligand is whole and bonded to the reacting atom, and no other metal atom has moved by over 1.6 Å, were counted. Those counts include a deeper search, from new starts and with more moves of anions, for the surface without its Hf atom and 4 F. The vacancy was also searched without the limit on moves, which gained 0.1 eV at most. More starts were then made from these states' forms and their relatives' (with other ligands, or more or fewer, on this slab or a like one), and most were first relaxed and ranked with a second learned potential. Such a start led DFT to the given form of [the starting surface]. This record's counts and times leave out that ranking, and the starts that weren't kept. Molecules' shapes and spins were searched with the learned potential OrbMol-v2. DFT relaxed the lowest one or few of each, and its own lowest is given. A lower form may exist."}, "known_errors": ["This sort missed our check against the temperatures at which chlorosilanes and TiCl₄ begin to etch fluoride powders, which tests only an order. Over 17 cases, the energy of an atom's whole removal from one flat face in r²SCAN+rVV10 put 28 of 38 like pairs (74%) in the measured order, where the mark was 75% and chance gives 50%. Those cases rest on seven slabs, and no other ligand or sort of surface was tested.", "A search with twice the effort and another seed led DFT to a form of one of the changed surfaces over 0.1 eV lower in 11 of 46 repeated cases (by up to 1.33 eV). Those repeats were made without any deeper search. On halides, slabs with 1.5 to 2.1 times the atoms changed 12 cases' energies by 0.076 eV on average (2.1% of their mean size), and by at most 0.22. VASP, on the same structures and where it found the same total moments, changed 26 cases' energies by 0.035 eV on average (1.3% of their mean size), and by at most 0.18. A finer k-mesh changed 24 cases' energies by 0.007 eV on average (0.2% of their mean size), and by at most 0.08.", "With two or more ligands on the atom, one search alone can miss a far lower form. ", "Molecules and crystals passed our check of the changes between like cases, against measured or tabulated enthalpies, which include the vibrations that these energies lack. r²SCAN+rVV10's mean errors, with their shares of the enthalpies' mean size, were 0.17 eV (5%) for 19 sublimations of halides, 0.10 eV (9%) for 13 gaseous dimers and adducts, 0.31 eV (33%) for 9 gas reactions that each exchange two to four F for Cl (half of it from InF₃ alone) and 0.33 eV (35%) for 4 reactions that form gaseous acetylacetonates. In the first two groups its values mostly lie above the enthalpies. On r²SCAN+rVV10's structures the four shares were 4, 8, 50 and 52% in HSE06-D3(BJ); 11, 10, 39 and 46% in rev-vdW-DF2; 43, 42, 41 and 53% in RPBE; 4, 5, 35 and 24% in ωB97M-V.", "Energies are electronic ones, extrapolated to no smearing, with no zero-point, thermal or entropy terms and no spin–orbit coupling. They hold for this slab and coverage, and the slab's size wasn't varied for this case.", "These are differences between minima. No barrier was calculated, nor any decomposition of the ligands, and each gas is the one written molecule, though some would condense or form larger ones."], "doubts": ["This is one patch of 1.2 nm² of one glass, whose sites differ from each other and from other patches'."], "values": [{"quantity": "energy to take up the last ligand from its acid", "definition": "[the starting surface] + Hhfac → [the surface with 1 hfac on its Hf atom and 1 F fewer] + HF", "eV": {"r²SCAN+rVV10": -0.35, "HSE06-D3(BJ)": -0.19, "rev-vdW-DF2": 0.02, "RPBE": 1.34, "ωB97M-V": -0.5}, "agreement": "The 4 methods with dispersion lie on both sides of zero, and span 0.52 eV, or 149% of r²SCAN+rVV10's value. RPBE, without dispersion, has the opposite sign to r²SCAN+rVV10."}, {"quantity": "energy for the atom to leave with its ligands", "definition": "[the surface with 1 hfac on its Hf atom and 1 F fewer] → [the surface without its Hf atom and 4 F] + HfF₃(hfac)", "eV": {"r²SCAN+rVV10": 4.74, "HSE06-D3(BJ)": 4.34, "rev-vdW-DF2": 3.6, "RPBE": 0.83, "ωB97M-V": 4.99}, "agreement": "The 4 methods with dispersion agree on the sign, and span 1.39 eV, or 29% of r²SCAN+rVV10's value. RPBE, without dispersion, has the same sign as r²SCAN+rVV10."}, {"quantity": "energy for the atom to leave as its plain halide", "definition": "[the starting surface] → [the surface without its Hf atom and 4 F] + HfF₄", "eV": {"r²SCAN+rVV10": 4.53, "HSE06-D3(BJ)": 4.27, "rev-vdW-DF2": 3.63, "RPBE": 1.97, "ωB97M-V": 4.66}, "agreement": "The 4 methods with dispersion agree on the sign, and span 1.03 eV, or 23% of r²SCAN+rVV10's value. RPBE, without dispersion, has the same sign as r²SCAN+rVV10."}, {"quantity": "energy of the whole removal from this site", "definition": "[the starting surface] + Hhfac → [the surface without its Hf atom and 4 F] + HfF₃(hfac) + HF", "eV": {"r²SCAN+rVV10": 4.4, "HSE06-D3(BJ)": 4.15, "rev-vdW-DF2": 3.62, "RPBE": 2.17, "ωB97M-V": 4.49}, "agreement": "The 4 methods with dispersion agree on the sign, and span 0.87 eV, or 20% of r²SCAN+rVV10's value. RPBE, without dispersion, has the same sign as r²SCAN+rVV10."}], "notes": ["In the search for the surface with 1 hfac on its Hf atom and 1 F fewer, the learned potential met a form 0.18 eV below its own lowest, in which a ligand was no longer bonded to the reacting atom, and which DFT didn't calculate. That form was passed over, so the state may be metastable.", "With 1 hfac, 1 of the surface's own O has changed site. That state's energy includes this, on which the methods can differ much.", "Around the vacancy, 1 of the surface's own O has changed site. That state's energy includes this, on which the methods can differ much."], "states": {"about": "All of these are r²SCAN+rVV10's, unless a key names another method. An atom's number is its place in the cell, and a bonded neighbour is any atom within about 1.3 times the sum of the covalent radii. A slab's gap and edges are those of the whole thin slab at its k-points, surface states and underside included, so they aren't the material's own. Where a molecule has no bound empty level, its LUMO is a state of its box. The dipole is the whole cell's, and is positive where its positive end is on top. Numbers differ from state to state. Positions are those of the reacting atom, its ligands and their bonded neighbours, or of the atoms around a vacancy, with the vacuum along +z.", "each": [{"state": "the starting surface", "formula": "Hf₂₈H₆O₅₅F₈", "other_starts_relaxed_by_dft_lie_higher_by_eV": [0.21], "bonded_neighbours_Å": {"Hf55": "F97 1.88, F72 2.07, F94 2.12, F96 2.16, F95 2.20, O81 1.94"}, "bonds_that_tie_it_to_the_surface_Å": {"Hf55": [1.94, 2.07, 2.12, 2.16, 2.2]}, "bader_charges_e": {"Hf55": 2.83}, "gap_eV": {"r²SCAN+rVV10": 4.42, "HSE06-D3(BJ)": 5.53}, "band_edges_from_the_vacuum_eV": {"r²SCAN+rVV10": {"highest_filled": -7.47, "lowest_empty": -3.05}, "HSE06-D3(BJ)": {"highest_filled": -8.19, "lowest_empty": -2.66}}, "dipole_e_Å": -0.63, "positions_Å": "Hf55 4.42 5.08 17.03; F72 5.22 3.18 17.17; O81 6.02 6.02 16.47; F94 3.00 6.65 17.15; F95 2.74 3.65 16.98; F96 3.51 5.46 15.11; F97 4.49 5.29 18.90"}, {"state": "the surface with 1 hfac on its Hf atom and 1 F fewer", "formula": "Hf₂₈C₅H₇O₅₇F₁₃", "other_starts_relaxed_by_dft_lie_higher_by_eV": [0.09, 0.09, 0.22], "bonded_neighbours_Å": {"Hf55": "O80 2.00, O97 2.11, O51 2.45, F70 2.05, F94 2.13, F95 2.17, F93 2.23, F96 2.23"}, "bonds_that_tie_it_to_the_surface_Å": {"Hf55": [2.0, 2.05, 2.13, 2.17, 2.23, 2.23, 2.45]}, "ligands'_bonds_to_metal_atoms_Å": ["hfac: O97–Hf55 2.11, O109–Hf71 2.17"], "rise_from_its_starting_place_Å": -0.6, "bader_charges_e": {"Hf55": 2.84, "O97": -1.23, "O109": -1.25, "sum over the ligands": -0.74}, "gap_eV": {"r²SCAN+rVV10": 2.45, "HSE06-D3(BJ)": 3.5}, "band_edges_from_the_vacuum_eV": {"r²SCAN+rVV10": {"highest_filled": -6.67, "lowest_empty": -4.22}, "HSE06-D3(BJ)": {"highest_filled": -7.38, "lowest_empty": -3.88}}, "dipole_e_Å": -0.19, "positions_Å": "O51 3.95 2.90 15.01; Hf55 4.41 4.84 16.44; F70 6.45 4.69 16.27; Hf71 7.38 6.45 15.34; O80 3.26 5.26 14.86; F93 3.03 6.47 17.05; F94 2.68 3.77 17.04; F95 5.30 6.69 15.75; F96 5.01 2.92 17.40; O97 4.98 5.50 18.36; C98 4.97 6.45 19.18; C99 3.94 6.29 20.32; F100 2.82 5.74 19.87; F101 3.64 7.46 20.90; F102 4.46 5.48 21.26; C103 5.81 7.55 19.22; C104 6.90 7.78 18.37; C105 7.82 8.95 18.77; F106 8.43 9.48 17.69; F107 7.18 9.94 19.39; F108 8.78 8.50 19.58; O109 7.30 7.10 17.40; H110 5.65 8.27 20.01"}, {"state": "Hhfac", "formula": "C₅H₂O₂F₆", "bonded_neighbours_Å": {"H1": "O14 1.01"}, "bader_charges_e": {"H1": 0.65, "O14": -1.16}}, {"state": "HF", "formula": "HF", "bonded_neighbours_Å": {"H1": "F2 0.92"}, "bader_charges_e": {"H1": 0.72, "F2": -0.72}}, {"state": "the surface without its Hf atom and 4 F", "formula": "Hf₂₇H₆O₅₅F₄", "other_starts_relaxed_by_dft_lie_higher_by_eV": [0.21, 0.35, 0.42], "bonded_neighbours_Å": {"F92": "Hf82 1.91", "Hf82": "F92 1.91, O81 1.96, O67 1.99, O76 2.11, O54 2.18", "Hf77": "O23 2.00, O51 2.01, O73 2.07, O76 2.15, O53 2.24, O64 2.26", "Hf72": "O23 1.98, O57 1.99, O51 2.07, O65 2.08, F80 2.23, F75 2.34", "Hf70": "F69 1.89, O55 2.01, O78 2.05, O60 2.07, O66 2.11", "Hf24": "O44 2.00, O64 2.01, O25 2.02, O51 2.08, O10 2.11, O79 2.23", "O79": "Hf48 1.99, Hf38 2.20, Hf24 2.23", "Hf38": "O34 1.99, O29 2.05, O10 2.09, O55 2.13, O79 2.20, O83 2.29, O44 2.34"}, "gap_eV": {"r²SCAN+rVV10": 4.35, "HSE06-D3(BJ)": 5.45}, "dipole_e_Å": -0.44, "positions_Å": "Hf24 4.00 3.95 12.77; Hf38 6.21 5.76 11.69; Hf70 7.59 6.55 15.21; Hf72 4.60 1.57 15.97; Hf77 2.01 3.12 15.26; O79 4.14 6.14 12.36; Hf82 1.89 7.03 15.51; F92 3.17 6.84 16.91"}, {"state": "HfF₃(hfac)", "formula": "HfC₅HO₂F₉", "other_starts_relaxed_by_dft_lie_higher_by_eV": [0.0], "bonded_neighbours_Å": {"Hf1": "F4 1.89, F3 1.89, F2 1.90, O17 2.11, O5 2.18"}, "bader_charges_e": {"Hf1": 2.79, "F2": -0.7, "F3": -0.69, "F4": -0.69, "O5": -1.22, "O17": -1.23}, "homo_lumo_gap_eV": {"r²SCAN+rVV10": 3.58, "HSE06-D3(BJ)": 4.43}, "positions_Å": "Hf1 10.04 11.25 8.16; F2 9.08 12.62 9.05; F3 9.76 11.74 6.36; F4 11.80 11.60 8.76; O5 10.71 9.30 7.46; C6 10.38 8.11 7.67; C7 11.19 7.07 6.89; F8 12.49 7.19 7.19; F9 11.04 7.28 5.58; F10 10.81 5.82 7.17; C11 9.35 7.70 8.52; C12 8.62 8.64 9.22; C13 7.49 8.21 10.16; F14 7.35 6.88 10.20; F15 7.75 8.64 11.40; F16 6.34 8.74 9.76; O17 8.78 9.90 9.17; H18 9.13 6.65 8.64"}, {"state": "HfF₄", "formula": "HfF₄", "bonded_neighbours_Å": {"Hf1": "F5 1.89, F2 1.89, F4 1.89, F3 1.89"}, "bader_charges_e": {"Hf1": 2.78, "F5": -0.69}}]}, "run_times": ["r²SCAN+rVV10 relaxation in our DFT code, with the learned potential PET-MAD choosing the steps, 16 runs (92 to 110 atoms): 44 to 239 s each on 16 vCPUs (AMD EPYC, AMD EPYC 9755, Intel Xeon).", "r²SCAN+rVV10 single point in our DFT code, with a search for lower electronic states, 16 runs (92 to 110 atoms): 86 to 273 s each on 16 vCPUs (AMD EPYC, AMD EPYC 9755).", "search for low forms with the learned potential PET-MAD and D3(BJ), 4 runs (92 to 110 atoms): 970 to 3,118 s each on 16 vCPUs (AMD EPYC, Intel Xeon).", "search for low forms with the learned potential PET-MAD and D3(BJ), 2 runs (92 to 97 atoms): 1,340 to 1,864 s each on 32 vCPUs (AMD EPYC, Intel Xeon).", "rev-vdW-DF2 single point in our DFT code, with a search for lower electronic states, 4 runs (92 to 110 atoms): 58 to 135 s each on 16 vCPUs (AMD EPYC, AMD EPYC 9755, Intel Xeon 6975P-C).", "RPBE single point in our DFT code, with a search for lower electronic states, 4 runs (92 to 110 atoms): 41 to 106 s each on 16 vCPUs (AMD EPYC, AMD EPYC 9755, Intel Xeon 6975P-C).", "HSE06-D3(BJ) single point in our DFT code, with a search for lower electronic states, 2 runs (97 to 110 atoms): 20 to 23 s each on one H100.", "ωB97M-V single point in our DFT code, with a search for lower electronic states (97 atoms): 52 s on one H100.", "ωB97M-V single point in our DFT code, with a search for lower electronic states, 2 runs (92 to 110 atoms): 46 to 53 s each on one H200.", "search for a molecule's low forms with the learned potential OrbMol-v2, 4 runs (2 to 18 atoms): 16 to 82 s each on 8 vCPUs (AMD EPYC, Intel Xeon).", "r²SCAN+rVV10 relaxation of a molecule in our DFT code, with the learned potential OrbMol-v2 choosing the steps, 5 runs (2 to 18 atoms): 12 to 83 s each on 16 vCPUs (AMD EPYC).", "r²SCAN+rVV10 single point of a molecule in our DFT code, with a search for lower electronic states, 3 runs (15 to 18 atoms): 29 to 59 s each on 16 vCPUs (AMD EPYC).", "rev-vdW-DF2 single point of a molecule in our DFT code, with a search for lower electronic states, 2 runs (15 to 18 atoms): 20 to 29 s each on 16 vCPUs (AMD EPYC).", "RPBE single point of a molecule in our DFT code, with a search for lower electronic states, 2 runs (15 to 18 atoms): 13 to 22 s each on 16 vCPUs (AMD EPYC).", "HSE06-D3(BJ) single point of a molecule in our DFT code, with a search for lower electronic states, 3 runs (5 to 18 atoms): 11 to 19 s each on one H200.", "ωB97M-V single point of a molecule in our DFT code, with a search for lower electronic states, 2 runs (15 to 18 atoms): 22 to 31 s each on one H200.", "r²SCAN+rVV10 single point of a molecule in our DFT code, with a search for lower electronic states, 2 runs (2 to 5 atoms): 32 to 57 s each on 8 vCPUs (AMD EPYC).", "rev-vdW-DF2 single point of a molecule in our DFT code, with a search for lower electronic states, 2 runs (2 to 5 atoms): 18 to 22 s each on 8 vCPUs (AMD EPYC).", "RPBE single point of a molecule in our DFT code, with a search for lower electronic states, 2 runs (2 to 5 atoms): 9 to 11 s each on 8 vCPUs (AMD EPYC).", "HSE06-D3(BJ) single point of a molecule in our DFT code, with a search for lower electronic states (2 atoms): 19 s on 8 vCPUs (AMD EPYC).", "ωB97M-V single point of a molecule in our DFT code, with a search for lower electronic states (2 atoms): 66 s on 8 vCPUs (AMD EPYC).", "HSE06-D3(BJ) single point in our DFT code, with a search for lower electronic states (92 atoms): 20 s on one H200.", "ωB97M-V single point of a molecule in our DFT code, with a search for lower electronic states (5 atoms): 17 s on one H100.", "HSE06-D3(BJ) single point in our DFT code, with a search for lower electronic states (92 atoms): 822 s on 16 vCPUs (AMD EPYC 9755).", "ωB97M-V single point in our DFT code, with a search for lower electronic states (92 atoms): 2,588 s on 16 vCPUs (AMD EPYC)."]}